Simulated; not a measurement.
{"formula": "DyNiSb", "space_group": "F-43m", "property": "relaxed structure and ground state", "method": {"name": "HSEsol", "program": "our DFT code", "in_general": "The crystal is relaxed with density functional theory in our DFT code, a plane-wave PAW code, using HSEsol, a hybrid of PBEsol with a quarter of exact exchange at short range, with spin. DFT starts from a learned potential's guess (PET-MAD or PET-OMat) where that lies near the starting structure, and from the starting structure too where the guess goes far. A few collinear magnetic orders are tried wherever a moment survives, and the relaxation keeps the starting symmetry unless such an order lowers it. All this is at 0 K, for perfectly ordered crystals, without zero-point energy, spin–orbit coupling, a Hubbard U or long-range dispersion forces. Here r²SCAN relaxes each crystal first and searches its magnetic orders. HSEsol then relaxes it again on a coarser k-mesh, and its energy is corrected to the usual mesh by the change that r²SCAN shows between the two. In HSE06, where we tested it, that leaves an error of about 2 meV per atom in an insulator, and up to 20 in a metal. Where both functionals give a crystal no moments and a gap of over 0.15 eV, and r²SCAN shows that the coarser mesh displaces its structure, that is corrected in the same way.", "caveats": ["Elemental Ni's magnetic order and energy are in doubt, since its d orbitals have several states. In our tests in HSE06, a ferromagnet of lower symmetry lay 0.05 eV per atom below the cubic one that was compared.", "Holding 4f in the core can leave false steps in formation energy against La and Lu, which keep it in the valence. We haven't measured them in HSEsol. A frozen 4f shell overstates the lanthanides' contraction. In our r²SCAN tests against measured cells, insulators' volumes were typically 2% too large with Pr or Nd and 1 to 2% too small with Dy to Tm, against 0.5% too large with Y, La or Lu.", "HSEsol keeps HSE06's screening length, which HSE06's authors chose partly by its agreement with 13 solids' measured band gaps, and this crystal may have been among them.", "Our PAW files hold the 4f electrons of Dy in the core, as those of a trivalent ion, so its 4f moments and levels are left out unless a method treats that shell by name."]}, "notes": ["Dy is calculated as trivalent, with its 4f electrons held in the core, so their moment and levels are left out. Its PAW file is pslibrary's, regenerated by Quantum ESPRESSO 7.5's atomic code with an added f projector that was set by agreement with VASP.", "Holding 4f in the core can leave false steps in formation energy against La and Lu, which keep it in the valence. We haven't measured them in HSEsol. A frozen 4f shell overstates the lanthanides' contraction. In our r²SCAN tests against measured cells, insulators' volumes were typically 2% too large with Pr or Nd and 1 to 2% too small with Dy to Tm, against 0.5% too large with Y, La or Lu.", "Elemental Ni's magnetic order and energy are in doubt, since its d orbitals have several states. In our tests in HSE06, a ferromagnet of lower symmetry lay 0.05 eV per atom below the cubic one that was compared."], "values": {"volume_Å3_per_atom": 20.24, "density_g_per_cm3": 9.38, "formation_energy_eV_per_atom": -1.136, "band_gap_eV": 0.46, "least_direct_gap_eV": 1.6, "magnetic_order_without_4f_moments": "none"}, "structure": {"cell": {"a": 6.239}, "sites": [["Dy", "4a", 0, 0, 0], ["Ni", "4c", 0.25, 0.25, 0.25], ["Sb", "4b", 0.5, 0.5, 0.5]], "relaxed_in": "HSEsol", "starting_structure": "a measured one from the Crystallography Open Database", "before_relaxation": {"space_group": "F-43m", "cell": {"a": 6.308}, "sites": [["Dy", "4a", 0, 0, 0], ["Ni", "4c", 0.25, 0.25, 0.25], ["Sb", "4b", 0.5, 0.5, 0.5]]}}, "measured": ["Measured at an unlisted temperature: a = 6.308 Å (Proc. Rare Earth Res. Conf., 11th 2, 642, 1974; COD 1524279). The relaxed volume is 3.2% smaller."], "notes_on_the_results": {"notes": ["Relaxed DyNiSb: space group F-43m, 3 atoms in the primitive cell, 20.24 Å³ per atom, 9.38 g/cm³", "Neighbours: Dy has 4 Ni at 2.70 Å and 6 Sb at 3.12 Å. Ni has 4 Dy at 2.70 Å and 4 Sb at 2.70 Å. Sb has 4 Ni at 2.70 Å and 6 Dy at 3.12 Å.", "Formation energy: −1.136 eV per atom, from hcp Dy (space group P6_3/mmc, with weak antiferromagnetic 5d moments in HSEsol), ferromagnetic fcc Ni (space group Fm-3m) and rhombohedral Sb (space group R-3m).", "Magnetism: no moments. Dy's 4f moment is left out, since its 4f electrons are held in the core. No lower state with moments came from a search in r²SCAN, or from a start with high spins in HSEsol.", "r²SCAN had relaxed the crystal to 20.93 Å³ per atom.", "Band gap (HSEsol): 0.46 eV, indirect, from Γ to X. The least direct gap is 1.60 eV, at a point near k = (0.17, 0.06, 0). On this structure r²SCAN's gap is 0.44 eV, and its least direct gap is 1.39 eV. Here k is in the reciprocal axes of the conventional cell."]}, "run_times": {"this_calculation": ["Our DFT code, r²SCAN single point, 5 runs (3 atoms): from 4 s (5×5×5 k-mesh, spin-polarised) to 6 s (864 k-points) on 4 vCPUs, summing to 22 s.", "Our DFT code, r²SCAN relaxation (3 atoms, 7×7×7 k-mesh, 4 steps): 4 s on 4 vCPUs (AMD EPYC).", "Our DFT code, HSEsol single point, 3 runs (3 atoms, 5×5×5 k-mesh): from 6 s to 18 s (spin-polarised) on 16 vCPUs (AMD EPYC), summing to 37 s.", "Our DFT code, HSEsol relaxation (3 atoms, 5×5×5 k-mesh, 5 steps): 47 s on 16 vCPUs (Intel Xeon).", "Our DFT code, r²SCAN single point with band energies, 3 runs (3 atoms, 7×7×7 k-mesh): from 5 s (bands at 72 k-points) to 5 s (bands at 15 k-points) on 4 vCPUs (Intel Xeon), summing to 15 s.", "Our DFT code, HSEsol single point with band energies (3 atoms, 6×6×6 k-mesh, bands at 1 k-point): 13 s on 16 vCPUs (Intel Xeon).", "Together these used 29 vCPU-minutes."]}}